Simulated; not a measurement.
{"material": "amorphous Si₀.₇Ca₀.₃O₁.₀₃N₀.₄₄ on GaN", "family": "amorphous insulators on GaN and silicon carbide", "design": {"channel": "GaN", "host": "Si", "guest": "Ca", "share": 0.3, "nitrogen": 0.3}, "what": "one cell of amorphous Si₀.₇Ca₀.₃O₁.₀₃N₀.₄₄", "formula": "Ca15N22O52Si35", "method": "Quenched from the melt with the learned potential PET-MAD, which also gave the vibrations, and relaxed with its cell in r²SCAN (our DFT code). The gap with vibrations is from one snapshot, so its difference from the gap at rest is noisy. A gap is at Γ. It passes over one filled level for every 20 anions, and up to as many empty ones that are spread over fewer than ten atoms. The optical permittivity is from r²SCAN in VASP.", "check_against_measurements": {"summary": "Barriers for holes were compared with 18 photoemission values from three groups, mostly of simple oxides on GaN. A change of insulator within one group's values was 0.63 eV off, against 1.03 eV for predicting no change, but among the metal oxides alone it was hardly better than predicting no change. Barriers for electrons failed the same check (1.6 eV off, no better than no change), and oxynitrides, the interface's own dipole and the other properties are unchecked.", "properties": {"barrier for holes": {"bar": "missed, with an error in a change of 0.63 eV, where 0.5 was allowed and predicting no change gives 1.03", "least_change_taken_as_resolved": "0.65 eV"}}, "failed": {"barrier for electrons": "an error in a change of 1.63 eV, against a bar of 0.50 and 1.60 for predicting no change"}}, "known_limit": "Against 12 measured cases on GaN and SiC, ten of this method's conduction edges were within about 0.8 eV, as often high as low. MgO's was about 3 eV too low, and that of an oxide of Al and Ti 1.5 eV too high. So a change in the barrier for electrons between insulators was no better than predicting none.", "caveats": ["By our own rule, a cell is partly crystallised if its cations' strongest Bragg peak is over half a perfect crystal's. Glassy ones have 0.15 to 0.4 of it, and some lie between.", "The hybrid's gaps of these glasses can miss those of real films by about 2 eV either way. Silica's is 9.9 eV against a measured 8.9 (Afanas'ev and Stesmans, 2000), and MgO's barriers on GaN are 2.3 eV for holes and 0.1 for electrons, against a measured 1.2 and 2.8 (Supardan and colleagues, 2019)."], "quench_ps": 13.8, "partly_crystallised": false, "density_g_cm3": 2.439, "optical_permittivity_zz": 2.658, "gap_ev": {"r2scan": 3.738, "hse06": 4.588, "dielectric_dependent_pbe0": 6.398, "dielectric_dependent_pbe0_with_vibrations": 6.406}, "cations": {"Ca": {"anions_around": 5.0, "median_bond_angstrom": 2.34}, "Si": {"anions_around": 4.0, "median_bond_angstrom": 1.661}}, "largest_force_left_ev_angstrom": 0.043, "structure_from_learned_potential": {"lattice_angstrom": [[12.275, 0.0, 0.0], [0.0, 12.275, 0.0], [0.0, 0.0, 12.275]], "sites_fractional": [["O", 0.3093, 0.6678, 0.5897], ["O", 0.4216, 0.5985, 0.9319], ["O", 0.5823, 0.2225, 0.6073], ["N", 0.6905, 0.4409, 0.652], ["Ca", 0.6165, 0.2152, 0.7771], ["N", 0.1923, 0.4005, 0.1903], ["Si", 0.3057, 0.3415, 0.246], ["O", 0.8298, 0.0729, 0.4382], ["Ca", 0.0895, 0.717, 0.9852], ["O", 0.4642, 0.4664, 0.6335], ["O", 0.0227, 0.3795, 0.5881], ["O", 0.0948, 0.8912, 0.7878], ["Si", 0.6919, 0.7091, 0.7233], ["N", 0.7293, 0.9553, 0.8814], ["Si", 0.5156, 0.0323, 0.9989], ["O", 0.5614, 0.1412, 0.9366], ["Ca", 0.5513, 0.4866, 0.2088], ["Ca", 0.8971, 0.7646, 0.5168], ["Ca", 0.4039, 0.3827, 0.484], ["Ca", 0.9917, 0.9137, 0.1618], ["Si", 0.557, 0.917, 0.6143], ["Si", 0.8627, 0.3575, 0.2147], ["Si", 0.1591, 0.08, 0.5079], ["Si", 0.0893, 0.453, 0.2715], ["O", 0.1418, 0.0267, 0.6311], ["Si", 0.3553, 0.1499, 0.3754], ["Si", 0.8548, 0.1585, 0.0854], ["O", 0.1223, 0.4612, 0.7591], ["Ca", 0.081, 0.163, 0.2998], ["O", 0.0547, 0.5365, 0.9475], ["O", 0.2275, 0.4116, 0.5332], ["Si", 0.7885, 0.5883, 0.1879], ["O", 0.2347, 0.603, 0.8398], ["N", 0.5322, 0.9108, 0.9167], ["Si", 0.8124, 0.0633, 0.8534], ["O", 0.0164, 0.7928, 0.3571], ["Si", 0.1093, 0.8661, 0.4286], ["Ca", 0.2925, 0.5115, 0.6804], ["O", 0.2971, 0.0862, 0.4806], ["N", 0.6402, 0.8387, 0.7034], ["O", 0.0534, 0.7408, 0.1552], ["O", 0.5432, 0.4384, 0.8285], ["Si", 0.6573, 0.8963, 0.99], ["Si", 0.5701, 0.4923, 0.7053], ["N", 0.616, 0.9821, 0.0903], ["O", 0.0822, 0.3686, 0.3769], ["O", 0.9647, 0.3191, 0.7889], ["N", 0.1027, 0.203, 0.5105], ["O", 0.2748, 0.2554, 0.3478], ["O", 0.2267, 0.8119, 0.3946], ["N", 0.3242, 0.2575, 0.1311], ["Ca", 0.9744, 0.3718, 0.9711], ["Si", 0.22, 0.3341, 0.0631], ["O", 0.7769, 0.1339, 0.7496], ["O", 0.5033, 0.4314, 0.0415], ["N", 0.1035, 0.0016, 0.4085], ["O", 0.5897, 0.6209, 0.7302], ["O", 0.2772, 0.772, 0.9544], ["N", 0.0888, 0.5811, 0.3119], ["Si", 0.7967, 0.1999, 0.4125], ["N", 0.1841, 0.0731, 0.1506], ["Si", 0.0094, 0.6841, 0.2655], ["Si", 0.8022, 0.5361, 0.6267], ["Si", 0.3192, 0.0999, 0.1498], ["O", 0.6648, 0.6291, 0.2132], ["Si", 0.119, 0.3379, 0.503], ["O", 0.8499, 0.2942, 0.0975], ["N", 0.6088, 0.0079, 0.515], ["Ca", 0.3046, 0.9424, 0.9043], ["O", 0.6946, 0.778, 0.0312], ["O", 0.5447, 0.0117, 0.7187], ["N", 0.3884, 0.0527, 0.0388], ["O", 0.8102, 0.4847, 0.5007], ["N", 0.7786, 0.6684, 0.6273], ["N", 0.8735, 0.6598, 0.2643], ["O", 0.1148, 0.2511, 0.0307], ["Si", 0.5194, 0.5109, 0.9409], ["O", 0.1186, 0.0515, 0.9356], ["Si", 0.0991, 0.1179, 0.0563], ["Si", 0.1394, 0.8948, 0.66], ["Si", 0.7189, 0.3882, 0.5239], ["Si", 0.0329, 0.9602, 0.8833], ["O", 0.9383, 0.0296, 0.8212], ["N", 0.4501, 0.8472, 0.5699], ["O", 0.3948, 0.423, 0.2991], ["Ca", 0.7323, 0.7866, 0.2807], ["Si", 0.7261, 0.6637, 0.9708], ["O", 0.8133, 0.6025, 0.0518], ["Ca", 0.1885, 0.6475, 0.4575], ["O", 0.9096, 0.5102, 0.7025], ["N", 0.6645, 0.1788, 0.3944], ["Ca", 0.3715, 0.9143, 0.4004], ["O", 0.7743, 0.4541, 0.2155], ["O", 0.6257, 0.582, 0.9672], ["O", 0.8605, 0.268, 0.3156], ["Ca", 0.5024, 0.2565, 0.0674], ["Si", 0.7138, 0.0039, 0.1848], ["O", 0.5755, 0.3047, 0.2278], ["Si", 0.1641, 0.496, 0.8874], ["O", 0.2667, 0.8648, 0.6841], ["N", 0.0782, 0.8221, 0.5612], ["Si", 0.3361, 0.6834, 0.8798], ["O", 0.9811, 0.4115, 0.1997], ["O", 0.801, 0.2776, 0.5223], ["Si", 0.5776, 0.2738, 0.3514], ["O", 0.8178, 0.1434, 0.9597], ["Si", 0.6124, 0.9323, 0.8032], ["O", 0.6193, 0.3833, 0.4304], ["O", 0.769, 0.8657, 0.4475], ["O", 0.6651, 0.9782, 0.3065], ["Si", 0.0044, 0.418, 0.7128], ["N", 0.3786, 0.068, 0.2716], ["N", 0.4715, 0.2104, 0.4261], ["Si", 0.7204, 0.9843, 0.4295], ["Ca", 0.9425, 0.1835, 0.6599], ["O", 0.9989, 0.8783, 0.9768], ["O", 0.81, 0.9166, 0.1723], ["O", 0.3947, 0.7336, 0.7719], ["Si", 0.3608, 0.7753, 0.647], ["O", 0.7585, 0.1271, 0.1713], ["N", 0.2393, 0.4066, 0.9514], ["N", 0.9749, 0.1061, 0.1154], ["O", 0.7532, 0.6982, 0.846], ["Si", 0.5768, 0.1457, 0.5043]]}, "structure_after_r2scan": {"lattice_angstrom": [[12.538, -0.309, 0.049], [-0.309, 12.261, 0.083], [0.049, 0.083, 12.071]], "sites_fractional": [["O", 0.3072, 0.6701, 0.596], ["O", 0.4412, 0.6084, 0.9286], ["O", 0.5889, 0.2239, 0.6052], ["N", 0.688, 0.4491, 0.644], ["Ca", 0.627, 0.1922, 0.7744], ["N", 0.1988, 0.4082, 0.1856], ["Si", 0.3077, 0.3458, 0.2373], ["O", 0.8261, 0.0881, 0.4405], ["Ca", 0.1056, 0.7214, 0.0044], ["O", 0.4643, 0.462, 0.6216], ["O", 0.0226, 0.3841, 0.5776], ["O", 0.114, 0.8951, 0.8073], ["Si", 0.6834, 0.7118, 0.7179], ["N", 0.7173, 0.9484, 0.8883], ["Si", 0.512, 0.0288, 0.0059], ["O", 0.5679, 0.1368, 0.9439], ["Ca", 0.5563, 0.4888, 0.1919], ["Ca", 0.9036, 0.7967, 0.553], ["Ca", 0.4009, 0.3845, 0.4702], ["Ca", 0.974, 0.8986, 0.167], ["Si", 0.556, 0.9208, 0.6129], ["Si", 0.8718, 0.3602, 0.202], ["Si", 0.1612, 0.0824, 0.5171], ["Si", 0.0949, 0.4519, 0.2677], ["O", 0.1556, 0.0298, 0.6436], ["Si", 0.3543, 0.1548, 0.374], ["Si", 0.8604, 0.1476, 0.0911], ["O", 0.1161, 0.4813, 0.7467], ["Ca", 0.0796, 0.1525, 0.3049], ["O", 0.063, 0.5507, 0.9438], ["O", 0.2273, 0.4137, 0.527], ["Si", 0.7981, 0.5934, 0.1833], ["O", 0.2556, 0.5955, 0.8347], ["N", 0.5218, 0.9083, 0.9211], ["Si", 0.8174, 0.0432, 0.854], ["O", 0.0184, 0.7793, 0.3842], ["Si", 0.1122, 0.8642, 0.444], ["Ca", 0.299, 0.5045, 0.6756], ["O", 0.2945, 0.093, 0.4827], ["N", 0.6338, 0.8404, 0.7011], ["O", 0.0729, 0.7506, 0.1764], ["O", 0.5377, 0.4398, 0.8211], ["Si", 0.6404, 0.8881, 0.9977], ["Si", 0.5676, 0.4911, 0.6951], ["N", 0.6027, 0.9714, 0.1006], ["O", 0.0854, 0.3574, 0.3681], ["O", 0.9569, 0.3336, 0.7802], ["N", 0.1033, 0.2024, 0.5184], ["O", 0.2815, 0.2618, 0.3469], ["O", 0.2247, 0.8133, 0.4072], ["N", 0.3139, 0.2575, 0.124], ["Ca", 0.9893, 0.3698, 0.965], ["Si", 0.2114, 0.3327, 0.0605], ["O", 0.7882, 0.1207, 0.751], ["O", 0.48, 0.4264, 0.0335], ["N", 0.1014, 0.9986, 0.4221], ["O", 0.5819, 0.6217, 0.7164], ["O", 0.289, 0.7622, 0.9604], ["N", 0.0894, 0.5757, 0.3206], ["Si", 0.7917, 0.2113, 0.4062], ["N", 0.1793, 0.0646, 0.1481], ["Si", 0.0171, 0.6821, 0.2786], ["Si", 0.7992, 0.547, 0.617], ["Si", 0.3104, 0.099, 0.1448], ["O", 0.6783, 0.6242, 0.2207], ["Si", 0.1197, 0.3374, 0.4987], ["O", 0.8605, 0.2849, 0.0903], ["N", 0.6136, 0.0148, 0.518], ["Ca", 0.3232, 0.9278, 0.8906], ["O", 0.6628, 0.765, 0.0306], ["O", 0.5449, 0.0107, 0.7229], ["N", 0.3856, 0.0535, 0.0364], ["O", 0.8048, 0.4988, 0.4884], ["N", 0.7754, 0.6777, 0.6258], ["N", 0.8841, 0.6649, 0.26], ["O", 0.1034, 0.248, 0.0479], ["Si", 0.5181, 0.5067, 0.9362], ["O", 0.0872, 0.0647, 0.9377], ["Si", 0.088, 0.1129, 0.0658], ["Si", 0.1516, 0.899, 0.675], ["Si", 0.716, 0.3976, 0.5147], ["Si", 0.0294, 0.9528, 0.8901], ["O", 0.9286, 0.988, 0.815], ["N", 0.4485, 0.8541, 0.5641], ["O", 0.4019, 0.4264, 0.2855], ["Ca", 0.7419, 0.7749, 0.3067], ["Si", 0.7161, 0.6621, 0.9715], ["O", 0.8144, 0.6226, 0.0466], ["Ca", 0.1717, 0.6482, 0.478], ["O", 0.9113, 0.5226, 0.6817], ["N", 0.6628, 0.1849, 0.3849], ["Ca", 0.3676, 0.9169, 0.3936], ["O", 0.7892, 0.4558, 0.1949], ["O", 0.6327, 0.5573, 0.9788], ["O", 0.8606, 0.2765, 0.3091], ["Ca", 0.4895, 0.2527, 0.0587], ["Si", 0.7067, 0.9928, 0.1871], ["O", 0.5733, 0.3069, 0.2156], ["Si", 0.1621, 0.5037, 0.8783], ["O", 0.2759, 0.8695, 0.6927], ["N", 0.0869, 0.8223, 0.5816], ["Si", 0.3492, 0.6822, 0.8804], ["O", 0.9907, 0.4149, 0.1879], ["O", 0.7956, 0.2901, 0.5161], ["Si", 0.578, 0.2773, 0.3421], ["O", 0.8413, 0.1203, 0.9612], ["Si", 0.6054, 0.9265, 0.807], ["O", 0.6207, 0.3885, 0.4191], ["O", 0.7778, 0.8782, 0.4638], ["O", 0.6684, 0.9705, 0.3152], ["Si", 0.0005, 0.4321, 0.7002], ["N", 0.3691, 0.0729, 0.2688], ["N", 0.4739, 0.2114, 0.4223], ["Si", 0.724, 0.9899, 0.4368], ["Ca", 0.9337, 0.1994, 0.6481], ["O", 0.0014, 0.8672, 0.9867], ["O", 0.7934, 0.9024, 0.169], ["O", 0.403, 0.7469, 0.7736], ["Si", 0.362, 0.7802, 0.6473], ["O", 0.757, 0.1163, 0.1692], ["N", 0.2116, 0.3969, 0.9384], ["N", 0.9713, 0.0963, 0.139], ["O", 0.7362, 0.6992, 0.8439], ["Si", 0.5786, 0.1498, 0.4997]]}, "run_times": ["r²SCAN and HSE06 on the channel's crystal in our DFT code (4 atoms): 11 s on 16 vCPUs (Intel Xeon).", "melt, quench and vibrations of the glass with PET-MAD, 6 runs (124 atoms): 1,446 to 1,558 s each on 4 vCPUs (Intel Xeon).", "r²SCAN relaxation of the glass in our DFT code, 6 runs (124 atoms): 259 to 602 s each on 16 vCPUs (Intel Xeon).", "levels of the glass in our DFT code, once with HSE06 and twice with dielectric-dependent PBE0, 6 runs (124 atoms): 374 to 1,084 s each on 16 vCPUs (Intel Xeon).", "melt and quench of the insulator on the channel with PET-MAD, 10 runs (300 atoms): 548 to 1,594 s each on 16 vCPUs (AMD EPYC, Intel Xeon).", "r²SCAN relaxation of the stack in our DFT code, 10 runs (390 atoms): 411 to 1,501 s each on 16 vCPUs (Intel Xeon)."]}